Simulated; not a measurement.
{"formula": "NaLi2GaSb2", "space_group": "Pmc2_1", "property": "band gap", "method": {"name": "HSE06, without phonons or spin–orbit coupling, but for the values that name the coupling", "program": "dft", "known_error": "In our tests on 27 semiconductors to which it gave under 1 eV, HSE06 missed the measured gap by 0.2 eV on average."}, "notes": ["The change that spin–orbit coupling makes to the gap is from HSE06 made self-consistent with it.", "The gap with the coupling is the one to compare with measurement.", "In our tests on 16 gaps under 4 eV, HSE06 with the coupling was 0.2 eV narrower than measured on average, and it can be 1 eV narrower in an ionic crystal."], "caution": "Some of these results are doubtful; see the notes after them.", "values": {"band_gap_eV": 0.38, "gap_type": "direct", "valence_top_at": "Γ", "conduction_bottom_at": "Γ", "least_direct_gap_eV": 0.38, "band_gap_with_spin_orbit_eV": 0.18, "least_direct_gap_with_spin_orbit_eV": 0.18}, "structure": {"cell": {"a": 4.417, "b": 8.173, "c": 7.579}, "sites": [["Na", "2a", 0, 0.0707, 0], ["Li", "2a", 0, 0.3164, 0.369], ["Li", "2b", 0.5, 0.4169, 0.0508], ["Ga", "2b", 0.5, 0.1767, 0.6507], ["Sb", "2a", 0, 0.3595, 0.741], ["Sb", "2b", 0.5, 0.1344, 0.2877]], "relaxed_in": "r²SCAN", "starting_structure": "a calculated one from the Alexandria database"}, "ground_state": {"method": "r²SCAN", "program": "dft", "energy_above_hull_meV_per_atom": 52, "band_gap_eV": 0.19, "band_gap_with_spin_orbit_eV": 0.0, "magnetic_order": "none"}, "notes_on_the_results": {"notes": ["In so narrow a gap the coupling may have inverted the bands, which this calculation doesn't check."]}, "run_times": {"this_property": ["HSE06 single point with band energies, 8 runs (12 atoms): from 18 s (16 k-points, bands at 1 k-point) to 40 s (54 k-points, bands at 5 k-points) on 16 vCPUs, summing to 4.0 min.", "HSE06+SOC single point with band energies, 3 runs (12 atoms, 45 k-points): from 2.2 min (bands at 1 k-point) to 4.6 min (bands at 7 k-points) on 32 vCPUs (Intel Xeon), summing to 11 min.", "Together these used 6.7 vCPU-hours."]}}